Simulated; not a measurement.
{"formula": "Rh4Zn2InGa", "space_group": "P4/mmm", "property": "electric field gradients and quadrupole couplings", "method": {"name": "r²SCAN", "program": "dft", "known_error": "In our tests on 74 crystals, 83 quadrupole couplings of various elements lay typically 10% from the measured ones, and within 25% four times in five, though small ones can be far off."}, "notes": ["The gradients are for atoms at rest. Vzz is the tensor's principal value of largest size. A coupling is the size of eQVzz/h, for the isotope's tabulated quadrupole moment Q (Stone, IAEA, INDC(NDS)-0833, 2021). A site's number counts its element's sites in the structure's order.", "Spin–orbit coupling is left out, which can move the gradients at and beside In. In our tests it moved some heavy elements' by next to nothing, and Bi's in Bi₂Se₃ by over half."], "caution": "Some of these results are doubtful; see the notes after them.", "values": {"sites": {"Rh": {"Vzz_1e21_V_per_m2": -0.61, "asymmetry": 0.39}, "Zn1": {"Vzz_1e21_V_per_m2": -0.33, "asymmetry": 0.0, "isotope": "67Zn", "quadrupole_coupling_size_MHz": 0.971, "highest_NQR_line_MHz": 0.291}, "Zn2": {"Vzz_1e21_V_per_m2": 0.44, "asymmetry": 0.0, "isotope": "67Zn", "quadrupole_coupling_size_MHz": 1.28, "highest_NQR_line_MHz": 0.385}, "In": {"Vzz_1e21_V_per_m2": -0.1, "asymmetry": 0.0, "isotope": "115In", "quadrupole_coupling_size_MHz": 1.78, "highest_NQR_line_MHz": 0.297}, "Ga": {"Vzz_1e21_V_per_m2": 0.03}}}, "structure": {"cell": {"a": 4.292, "c": 6.132}, "sites": [["Rh", "4i", 0, 0.5, 0.2376], ["Zn", "1a", 0, 0, 0], ["Zn", "1d", 0.5, 0.5, 0.5], ["In", "1b", 0, 0, 0.5], ["Ga", "1c", 0.5, 0.5, 0]], "relaxed_in": "r²SCAN", "starting_structure": "a calculated one from the Open Quantum Materials Database"}, "ground_state": {"method": "r²SCAN", "program": "dft", "energy_above_hull_meV_per_atom": 6, "magnetic_order": "none"}, "notes_on_the_results": {"notes": ["By Löwdin's projections, Ga's p orbital along the axis of Vzz holds 0.82 electrons, and the two across it 0.81 each on average. These counts move charge from anions to cations, so they compare only between sites with like neighbours, and to about 0.03 electron. In our tests an imbalance of under 0.2 electron followed the gradient poorly.", "At Rh, Zn1, Zn2 and In, a coarser mesh of k-points may change the gradient by up to a quarter, or by 0.04 × 10²¹ V/m² where it is small.", "At Ga the asymmetry comes out as 0.00, with Vzz along c, and 69Ga's coupling and highest NQR line as 0.123 and 0.061 MHz. Only Vzz is given as a value, and it shows only that the gradient is near zero, since in a metal so small a one may be mostly the k-mesh's noise."]}, "run_times": {"this_property": ["r²SCAN single point with electric field gradients (8 atoms, 3,528 k-points): 15 s on 16 vCPUs (AMD EPYC).", "r²SCAN single point with electric field gradients (8 atoms, 1,694 k-points): 27 s on 4 vCPUs (AMD EPYC).", "r²SCAN single point (8 atoms, 768 k-points): 21 s on 4 vCPUs (AMD EPYC).", "Together these used 7.2 vCPU-minutes."]}}